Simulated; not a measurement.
{"formula": "Hf4Zr2In3N3", "space_group": "C2/c", "property": "orbital make-up of the electronic states", "method": {"name": "r²SCAN, with Löwdin's projections of the states", "program": "our DFT code", "known_error": "In our tests on 61 crystals, our DFT code and VASP agreed within 0.05 eV on a centre and 1 point on a share nine times in ten, but another choice of orbitals often changes a share by 10 to 60% of itself, and typically moves a centre by 0.1 eV, or by 0.3 for an early metal's d and 0.7 for a metal's p."}, "notes": ["Our DFT code projects the states on free atoms' orbitals, made orthogonal by Löwdin's method, and our own script averages over energy, so counts and shares are approximate.", "A shell's centre is the mean energy of the middle 80% of its filled states, over all its element's atoms, and its marks are the means around their 10% and 90% points. Its count includes its share of the bonds, so a formally empty shell has one too.", "What a shell has below the lowest energy that is counted, as in the 2s bands of N, O and F, is left out, so its count can be short.", "Energies are from the Fermi level, and states are counted down to −12 eV, or −17 for In 5s. A shell may have gaps between its marks, so its centre is a mean and needn't be a level. Weight in a distant band can pull a mark far out, and the centre too.", "Densities of states are of both spins, and are converged to about 5%, except beside narrow peaks and in dips. Those at the Fermi level are averaged over about 0.1 eV, so beside a steep edge they take in its tail.", "The rest of the states lies in shells that aren't named, such as most elements' outer s, or in no orbital, as between the atoms. Most metals' empty p shells aren't projected on, so their neighbours' counts and shares take in part of that weight.", "These states are calculated without spin–orbit coupling, which would split Hf 5d and In 5p."], "structure": {"cell": {"a": 9.76, "b": 5.634, "c": 15.176, "beta": 102.39}, "sites": [["Hf", "8f", 0.1111, 0.0856, 0.0834], ["Hf", "8f", 0.2233, 0.082, 0.4166], ["Zr", "8f", 0.0535, 0.4177, 0.9139], ["In", "4e", 0, 0.9231, 0.25], ["In", "8f", 0.1702, 0.4134, 0.2507], ["N", "4c", 0.25, 0.25, 0], ["N", "8f", 0.0855, 0.2438, 0.5]], "relaxed_in": "r²SCAN", "starting_structure": "a calculated one from the Open Quantum Materials Database"}, "values": {"filled_shells": {"Hf 5d": {"electrons_per_atom": 2.7, "centre_eV": -3.04, "lower_mark_eV": -6.5, "upper_mark_eV": -0.6}, "Zr 4d": {"electrons_per_atom": 2.8, "centre_eV": -2.78, "lower_mark_eV": -6.3, "upper_mark_eV": -0.5}, "In 5s": {"electrons_per_atom": 1.1, "centre_eV": -5.9, "lower_mark_eV": -8.7, "upper_mark_eV": -2.7}, "In 5p": {"electrons_per_atom": 2.2, "centre_eV": -3.06, "lower_mark_eV": -7.1, "upper_mark_eV": -1.2}, "N 2p": {"electrons_per_atom": 4.0, "centre_eV": -5.79, "lower_mark_eV": -7.0, "upper_mark_eV": -4.6}}, "states_at_the_fermi_level_per_eV_per_atom": 0.36, "mean_states_per_eV_per_atom_in_ranges_from_the_fermi_level": {"−1.5 to 0 eV": 0.35, "−0.3 to 0 eV": 0.35, "0 to 0.3 eV": 0.36, "0 to 1.5 eV": 0.45}, "shares_at_the_fermi_level_percent": {"Hf 5d": 49, "Zr 4d": 30, "In 5p": 12, "N 2p": 4, "In 5s": 1, "the rest": 5}, "states_at_the_fermi_level_per_eV_per_atom_of_its_element": {"Hf 5d": 0.53, "Zr 4d": 0.65, "In 5s": 0.011, "In 5p": 0.17, "N 2p": 0.052}}, "ground_state": {"method": "r²SCAN", "program": "our DFT code", "energy_above_hull_meV_per_atom": 0, "magnetic_order": "none"}, "notes_on_the_results": {"notes": ["Within 1.5 eV of the Fermi level the density of states, per eV and atom and averaged over about 0.1 eV, is highest (0.55) at the lower end of that range. Within 1.5 eV of the Fermi level it is lowest (0.26) at −0.80 eV."]}, "run_times": {"this_property": ["Our DFT code, r²SCAN single point with density of states (24 atoms, 8×8×8 k-mesh, 14×14×14 k-mesh for the density of states): 23 min on 16 vCPUs (Intel Xeon)."]}}